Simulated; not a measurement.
{"formula": "WS2", "space_group": "P6_3/mmc", "property": "point defect", "of": {"defect": "Zn on W's site"}, "method": {"name": "HSE06 supercell at one k-point, with the atoms relaxed from where r²SCAN+rVV10 left them after a search in PBEsol, and corrected for its size, with r²SCAN+rVV10's changes of energy in a larger supercell of 114 atoms", "program": "VASP 6.6.1, with our DFT code for the band gap and the permittivities, and pydefect 0.10.1 for the correction", "known_error": "This sort of defect wasn't checked systematically, but donors' levels deeper than 0.1 eV were 0.3 eV from measured ones on average, and anion vacancies' 0.5 eV; those tests had no larger supercell and no relaxation in the hybrid. This method failed a later check on impurities of many sorts, though it would have passed without the cases in Ge. It missed 11 of 52 measured levels, and we allowed at most a fifth. With each missed one put at a band edge, it was off by 17% of the gap on average, and a guess of mid-gap by 24%. That leaves out 54 more, which it hadn't settled or hadn't been run for. Of the 33 in hosts other than Ge it missed 2, and was off by 9%, against that guess's 24%."}, "notes": ["Charges from +2 to −2 were calculated, in a supercell of 54 atoms whose images lie 9.5 Å apart. There, at one mean-value k-point, away from Γ, VASP relaxed 21 defect structures with PBEsol, and then, with r²SCAN+rVV10, the best at each charge that the defect held. A relaxation stops, often at its first step in the second functional, once it is predicted to gain under 4 meV more in the first or 8 meV in the second, and that gain is counted. One that runs out of steps may have up to 50 meV left. The size correction (after Kumagai and Oba) uses a static permittivity of 5.4 to 13.3 by axis.", "The remaining notes are on the crystal's structure and ground state.", "The gap in r²SCAN+rVV10 is typically 20 to 30% too narrow, by our tests."], "caution": "Some of these results are doubtful; see the notes after them.", "structure": {"cell": {"a": 3.17, "c": 12.492}, "sites": [["W", "2c", "1/3", "2/3", 0.25], ["S", "4f", "1/3", "2/3", 0.6249]], "relaxed_in": "r²SCAN+rVV10", "starting_structure": "a measured one from the Crystallography Open Database"}, "values": {"host_band_gap_eV": 1.59, "stable_charges": [0, -1, -2], "further_charges_may_be_stable": true, "transition_levels": [{"charges": "0/-1", "above_valence_band_eV": 0.29, "below_conduction_band_eV": 1.3}, {"charges": "-1/-2", "above_valence_band_eV": 1.14, "below_conduction_band_eV": 0.45}], "capture_of_a_carrier": {"charge_before": -2, "captures": "hole", "zero_phonon_line_eV": 1.14, "relaxation_energy_eV": 0.06, "mean_phonon_energy_meV": null, "huang_rhys_factor": null, "classical_barrier_to_nonradiative_capture_eV": null, "emission_peak_if_radiative_eV": 1.08, "emission_width_at_300_K_eV": 0.13}}, "ground_state": {"method": "r²SCAN+rVV10", "program": "our DFT code", "energy_above_hull_meV_per_atom": 0, "magnetic_order": "none"}, "notes_on_the_results": {"notes": ["VASP then relaxed the perfect cell and five of the defect's structures in HSE06, on the same lattice but without dispersion forces. The perfect cell's atoms moved by up to 0.02 Å, which gained 0.13 eV, and the defect's structures were given the same moves beforehand. The valence-band top is the perfect cell's highest level, moved by r²SCAN's step from its k-point to the true top. The gap of 1.59 eV is HSE06's by our DFT code on r²SCAN's structure, plus the 0.01 eV by which relaxing widened it at the cell's k-point. These values leave out spin–orbit coupling, which narrows the ground state's gap by 0.05 eV.", "With r²SCAN+rVV10, VASP also relaxed the states that are stable or nearly so in a larger supercell, of 114 atoms whose images lie 13.8 Å apart, and corrected them likewise. That changed their energies by +0.07 eV at +1, +0.05 eV at 0, −0.03 eV at −1 and −0.07 eV at −2. HSE06 wasn't run in that cell, and its energies at those charges are given the same changes.", "As the Fermi level rises through the gap, the defect's charge goes from 0 to −1, then −2. (0/−1) lies 0.29 eV above the valence-band top and 1.30 eV below the conduction-band bottom. (−1/−2) lies 1.14 eV above the valence-band top and 0.45 eV below the conduction-band bottom. No positive state was found to be stable in the gap (though the crossing (+1/0) lies only 0.24 eV inside the valence band).", "Counting from the valence-band top, the study from r²SCAN+rVV10's energies, in HSE06's gap of 1.58 eV on r²SCAN's structure, has (0/−1) at 0.32 eV; (−1/−2) at 1.06 eV.", "At a charge of −2, it has 6 S at 2.44 to 2.49 Å, where W had 6 S at 2.40 Å. At a charge of −1, with one unpaired electron and 82% of the atoms' spin on five W, it has 6 S at 2.46 to 2.49 Å, where W had 6 S at 2.40 Å. At a charge of 0, it has 6 S at 2.47 to 2.49 Å, where W had 6 S at 2.40 Å.", "At a charge of +2 it can rearrange, but the best such structure that was found misses being stable by 0.53 eV where it comes nearest: it has 4 S at 2.27 to 2.49 Å, where W had 6 S at 2.40 Å (of which 2 S are now 2.93 to 3.10 Å away), and lies 0.6 Å off the site.", "The defect's own relaxation in HSE06 gained 0.03 eV at +2, 0.01 eV at +1, 0.02 eV at 0, 0.01 eV at −1 and 0.01 eV at −2.", "At a charge of −2 the defect can capture a hole from the valence-band top, which frees 1.14 eV. The atoms then move, by 1.4 amu^½ Å in mass-weighted distance, and give 0.06 eV to phonons, so the emission peaks at 1.08 eV. They relax too little within the cell for the phonons' energy to be told from noise, but by a classical estimate the band is 0.13 eV wide at half its height at 300 K. As it came, that energy is 27 meV, for a Huang–Rhys factor of 2.1, which is only for information. The two states' parabolas cross 5.1 eV up, which is the classical barrier to capture without light. Any error in HSE06's gap passes into these energies. With so little relaxation the barrier can't be told from noise either. In our one test, HSE06 put the emission of C in GaN 0.6 eV too low.", "Not every starting structure settled in the search for a distortion that traps a hole at a charge of −2, so a lower state at a charge of −1 may have been missed.", "No charge more negative than −2 was calculated, though it may reach one, so a level may be missing. This Zn has four valence electrons fewer than the W that it replaces, so the defect could take electrons as far as a charge of −4, and may well have further acceptor levels. This Zn has no valence electron left to give once the defect's charge is −2, so at 0 the further holes are on the host's atoms. Only the nearest neighbours are listed, so longer bonds may be left out.", "In r²SCAN another spin lay about as low at a charge of 0, −1 and −2. The hybrid wasn't run with that spin, so such a charge may be more stable than it seems here.", "The functionals r²SCAN+rVV10 and HSE06 agree that this defect can turn negative (an acceptor level), and that it is stable at a charge of 0, −1 and −2. A level counts here however deep it is, and needn't dope the crystal. Further charges may be stable in each. Of the levels that can be compared, (−1/−2) differs most: r²SCAN+rVV10 and HSE06 put it 67% and 72% of the way up their gaps, and differ by 5% of the gap. These results aren't independent: the hybrid starts from r²SCAN+rVV10's structures and spins and tries no other charge, and r²SCAN+rVV10 takes HSE06's band edges. The defect wasn't calculated in DD-RSH-CAM.", "Across a series of dopants on W's site in this crystal, r²SCAN+rVV10, HSE06 and DD-RSH-CAM agree on the trend of the levels that all three give as values. Among 7 dopants, 22 pairs of those levels have the same charges and lie at least 5% of the gap apart in some functional, and all three put 22 of these pairs in the same order. That leaves out any level that one of them doesn't settle, on which they may agree less. On whether a dopant can turn positive, negative, both or neither anywhere in the gap, they agree for 7 of the 7 whose stable charges all three give."]}, "run_times": {"this_property": ["Our DFT code, r²SCAN single point, 2 runs (6 atoms): 5 s (98 k-points) and 5 s (432 k-points) on 4 vCPUs (AMD EPYC).", "Our DFT code, r²SCAN single point with band energies, 4 runs (6 atoms): from 4 s (98 k-points, bands at 7 k-points) to 5 s (98 k-points, bands at 21 k-points) on 4 vCPUs (AMD EPYC), summing to 18 s.", "Our DFT code, HSE06 single point with band energies (6 atoms, 243 k-points, bands at 4 k-points): 33 s on 16 vCPUs (AMD EPYC).", "Our DFT code, r²SCAN DFPT Γ-point phonons, permittivity and Born charges with their ground state (6 atoms, 243 k-points, further k-points of its own for the field's response): 18 s on 16 vCPUs (AMD EPYC).", "pydefect, finite-size charge corrections, 30 runs: 2 to 3 s each on 4 vCPUs (AMD EPYC), summing to 67 s.", "Its runs, timed or not, include those on the perfect crystal, and the semilocal search for the defect's structures."]}}